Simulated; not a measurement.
{"formula": "CuSe6F2", "space_group": "P-1", "property": "altermagnetism and spin splitting", "method": {"name": "r²SCAN+rVV10", "program": "dft", "known_error": "Its classing of a given order agreed with a second analysis for all 137 antiferromagnets in our tests, so it is as sure as the calculated order and structure."}, "notes": ["The remaining notes are on the crystal's structure and ground state.", "Without a U, the gap in r²SCAN+rVV10 of a compound with moments on an open d shell can be several times too narrow.", "r²SCAN+rVV10 can choose the wrong magnetic order, or give one to a crystal that really has none."], "caution": "The crystal's structure or ground state is in some doubt; see the notes after the results.", "values": {"is_altermagnet": false, "largest_spin_moment_within_a_sphere_μB": 0.54}, "structure": {"cell": {"a": 4.2, "b": 7.05, "c": 7.146, "alpha": 76.4, "beta": 104.73, "gamma": 96.57}, "sites": [["Cu", "1a", 0, 0, 0], ["Se", "2i", 0.2104, 0.7858, 0.5229], ["Se", "2i", -0.0128, 0.4238, 0.2229], ["Se", "2i", 0.203, 0.2753, 0.7567], ["F", "2i", 0.3572, 0.0581, 0.1886]], "relaxed_in": "r²SCAN+rVV10", "starting_structure": "a calculated one from the Alexandria database"}, "ground_state": {"method": "r²SCAN+rVV10", "program": "dft", "energy_above_hull_meV_per_atom": 111, "magnetic_order": "antiferromagnetic"}, "notes_on_the_results": {"notes": ["In the calculated order, spins are opposed in all of the Cu–Cu pairs at 4.20 Å. The real crystal's pattern can be another.", "It isn't an altermagnet, since a translation takes one spin's atoms to the other's, which makes the two spins' bands the same at every k-point. None of the orders that were searched is one.", "The remaining notes are on the crystal's structure and ground state.", "The crystal's relaxation moved far from the starting structure.", "Started from a learned potential's guess instead, DFT relaxes the crystal into another form, with space group C2/m and 21.99 Å³ per atom, which is 10 meV per atom lower, and which the energy above the hull doesn't count."]}}